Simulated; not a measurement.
{"film": "amorphous Ga–Zn oxide (Ga:Zn = 1:5)", "defect": "one added H", "method": "Plane-wave PAW DFT in VASP 6.6.1, with the potentials In_d, Ga_d_GW, Zn, O and H, at 450 eV, in a periodic amorphous cell of about 72 metal atoms, made self-consistent at the one k-point (¼, ¼, ¼). Each run begins with a rough one in PBEsol, which in a charged cell gives a BRMIX warning, as it starts from neutral atoms. Every run is a single point at a structure that r²SCAN relaxed in our DFT code, in a cell that a learned potential had quenched. A defect's structure is a minimum from a search about one site. It needn't be the lowest there, nor its charge the stable one. The cell has one defect for about 100 O, and a uniform background cancels any charge. Its O are matched to the perfect film's by the least movement, which also names any vacant site, and a distance from the defect is from the nearest of that site and its H. r²SCAN and LAK are meta-GGAs, and HSE06 is a screened hybrid. A quadrupole coupling, as NMR sees it, is C_Q = eQV_zz/h, where V_zz is the largest principal value in size of the electric field gradient at the nucleus, with the atoms at rest and no spin. η is that tensor's asymmetry, from 0 to 1, and near 1 the sign of C_Q means little. Q is 2.85783 for ²H, −25.58 for ¹⁷O, 772 for ¹¹⁵In, 107 for ⁷¹Ga and 122 for ⁶⁷Zn, in mb (Pyykkö, Mol. Phys. 116, 1328, 2018), the last good to 8%. The cores are frozen, so their polarisation is left out. The atoms described are any H, any hydroxyl's O, the nearest metal to any H on metal and, where electrons are trapped, the nearby metal or pair of metals whose spheres gain most s electrons in r²SCAN. Beside an H, those must also match the metals that hold the electrons in our DFT code. If that leaves no O or no metal, the most changed one is added, which is that within 4 Å whose 1s level the defect moves most, up or down. In, Ga and Zn count as bonded to O within 2.65, 2.35 and 2.5 Å, and to H within 2.45, 2.2 and 2.25, and H to O within 1.3.", "film's_making": "The film is modelled by 7 cubic, periodic and stoichiometric cells of 150 atoms, with no surface and no hydrogen of their own. A learned potential cooled each from a melt, at 30 K/ps from 1,900 to 700 K, at no pressure. Most compositions were cooled more slowly, but those like this one then tend to crystallise. 1 more of this film's cells was dropped for beginning to crystallise. r²SCAN relaxed the cells to zero pressure, though a cube keeps a shear stress of about 1 GPa, and aged them: it put a vacancy (neutral, and +2) or a proton at each O, or a hydride beside each metal atom, relaxed, undid that and relaxed again, and kept any form that was over 0.04 eV lower with no O–O or metal–metal bond. A wider search can still find lower ones. A sputtered or ALD film isn't made so, and its structure may differ.", "known_errors": "Against PySCF's r²SCAN with all electrons in 11 small molecules, the gradients at In, Ga and Zn were on average 10 to 12% too small with the usual potentials, and 2 to 4% with semicore ones, which free the next s and p shells. With either they were about 4% too small at O, and 3% too large at H. In four cells of amorphous InGaZnO₄, semicore potentials raised In's by 10%, Ga's by 9% and Zn's by 4%. No value here is corrected for that. In five defects' cells with the usual potentials, a cutoff of 600 eV or four k-points moved an element's in r²SCAN by under 1% on average. No larger cell was tried, and no second code has repeated a film.", "lab_check": "Against seven measured couplings of Zn, Ga and O in crystalline oxides and hydroxides, r²SCAN's median miss was 20%, which misses our bar of 15%, LAK's 20% and HSE06's 18%. r²SCAN's were 20 to 26% too small at three Ga, 43% at the one Zn, and up to 17% too large at three O. With semicore potentials, which we tried afterwards, its median miss was 18%. We found none at In or H, or in a film.", "series": "Quadrupole couplings: added H atoms in amorphous Ga–Zn oxide (Ga:Zn = 1:5)", "cell": {"name": "cell 1, site 86", "atoms_with_no_defect": "Ga12 Zn60 O78", "side_Å": 12.43, "film's_density_g/cm³": 5.27}, "charge": "−1", "hydrogen_is": "a hydroxyl", "atoms_within_4_Å_of_the_defect_or_described_below,_by_their_numbers_in_this_cell,_xyz_in_Å": "H 150: 0.00 0.00 0.00; O 128: 0.96 -0.11 -0.09; O 140: -0.70 1.67 -1.58; Zn 35: 1.03 0.90 -1.99; Zn 62: 1.66 1.14 1.34; Zn 54: 1.16 -2.04 0.66; O 86: -0.58 -1.86 1.58; O 119: -2.49 -0.03 0.39; Ga 8: -2.16 -1.80 0.69; Zn 55: -2.41 0.80 -1.49; Ga 0: -0.25 -0.90 3.11; O 120: 1.18 0.29 3.05; O 103: 0.79 2.77 2.01; O 122: 0.46 -0.04 -3.65; Zn 22: -2.98 0.76 2.23; O 137: -0.30 -2.66 -2.73; O 96: -1.58 0.32 3.49; Ga 4: 1.24 -1.78 -3.20; O 100: 3.50 1.35 0.91; O 98: -2.36 -2.97 -0.74; Zn 64: -0.19 1.82 3.41; O 144: 1.10 -3.71 -0.31; O 143: 2.71 1.71 -2.24; O 82: 2.18 -2.28 2.32; Zn 20: 3.52 -1.75 -2.63", "about_this_form": ["Its H is bonded as at charge +1, and metals nearby trap the two further electrons. Except in Ga-rich films with no In, such forms nearly always lie over their site's form at +1 in HSE06, even with the Fermi level at the conduction edge."], "nuclei": [{"nucleus": "²H of atom 150", "is": "a hydroxyl's H", "neighbours_(and_how_many_O_each_metal_has)": "nearest O at 0.973 and 2.40 Å; its O has Zn at 2.02 Å (4 O), Zn at 2.08 Å (4 O), Zn at 2.15 Å (4 O)", "C_Q_MHz": {"r²SCAN": 0.278, "LAK": 0.279, "HSE06": 0.28}, "η": {"r²SCAN": 0.01, "LAK": 0.0, "HSE06": 0.01}}, {"nucleus": "¹⁷O of atom 128", "is": "a hydroxyl's O", "neighbours_(and_how_many_O_each_metal_has)": "Zn at 2.02 Å (4 O), Zn at 2.08 Å (4 O), Zn at 2.15 Å (4 O); H at 0.973 Å", "from_the_defect_Å": 0.97, "in_the_perfect_film": "Zn at 1.94 Å (4 O), Zn at 1.99 Å (4 O), Zn at 2.00 Å (4 O), Zn at 2.06 Å (4 O)", "moved_from_there_Å": 0.71, "in_the_perfect_film_in_r²SCAN": {"C_Q_MHz": -2.76, "η": 0.77}, "C_Q_MHz": {"r²SCAN": -5.6, "LAK": -5.95, "HSE06": -5.65}, "η": {"r²SCAN": 0.2, "LAK": 0.2, "HSE06": 0.2}}, {"nucleus": "⁷¹Ga of atom 4", "is": "a metal with a share of the trapped electrons", "neighbours": "O at 1.84, 1.89 and 1.96 Å; nearest metal Zn at 2.35 Å", "from_the_defect_Å": 3.86, "in_the_perfect_film": "O at 1.78, 1.81, 1.84 and 1.96 Å; nearest metal Zn at 2.68 Å", "moved_from_there_Å": 0.89, "s_electrons_gained_in_r²SCAN": 0.1, "in_the_perfect_film_in_r²SCAN": {"C_Q_MHz": 28.4, "η": 0.14}, "C_Q_MHz": {"r²SCAN": -25.0, "LAK": -26.2, "HSE06": -26.8}, "η": {"r²SCAN": 0.5, "LAK": 0.48, "HSE06": 0.49}}, {"nucleus": "⁶⁷Zn of atom 20", "is": "a metal with a share of the trapped electrons", "neighbours": "O at 1.89, 2.00 and 2.20 Å; nearest metal Ga at 2.35 Å", "from_the_defect_Å": 4.73, "in_the_perfect_film": "O at 1.89, 1.92, 2.02 and 2.13 Å; nearest metal Ga at 2.93 Å", "moved_from_there_Å": 0.61, "s_electrons_gained_in_r²SCAN": 0.08, "in_the_perfect_film_in_r²SCAN": {"C_Q_MHz": 34.4, "η": 0.1}, "C_Q_MHz": {"r²SCAN": -27.3, "LAK": -27.9, "HSE06": -29.2}, "η": {"r²SCAN": 0.73, "LAK": 0.72, "HSE06": 0.68}}], "other_atoms_within_4_Å": {"columns": "the atom (and its neighbours), its distance from the defect in Å, C_Q in MHz in the perfect film in r²SCAN, the same here in r²SCAN, LAK and HSE06, and η here in r²SCAN", "rows": ["O 140 (GaZn2) 2.40 5.29 4.71 4.35 4.91 0.12", "Zn 35 (4 O) 2.41 15.6 -24.6 -24.9 -25.6 0.93", "Zn 62 (4 O) 2.42 21.4 -17.0 -17.2 -17.6 0.97", "Zn 54 (4 O) 2.44 -13.0 16.7 17.2 17.1 0.66", "O 86 (Ga2Zn) 2.50 5.37 5.12 4.78 5.29 0.70", "O 119 (GaZn3) 2.52 3.45 3.15 2.93 3.25 0.21", "Ga 8 (4 O) 2.89 15.9 14.5 14.5 15.0 0.67", "Zn 55 (4 O) 2.95 15.3 21.3 21.7 21.8 0.15", "Ga 0 (4 O) 3.25 11.6 10.7 10.7 11.0 0.70", "O 120 (GaZn3) 3.29 -2.02 -1.97 -1.88 -2.05 0.89", "O 103 (Zn4) 3.51 -1.30 -0.84 -0.73 -0.92 0.13", "O 122 (GaZn3) 3.68 3.88 3.36 3.20 3.41 0.76", "Zn 22 (4 O) 3.80 20.6 19.2 19.6 19.8 0.89", "O 137 (GaZn2) 3.83 4.41 3.98 3.60 4.19 0.83", "O 96 (GaZn3) 3.84 -2.20 -1.79 -1.66 -1.92 0.91", "O 100 (Zn4) 3.86 -2.06 -1.61 -1.54 -1.68 0.79", "O 98 (GaZn3) 3.87 2.19 2.05 1.99 2.09 0.77", "Zn 64 (4 O) 3.87 37.9 39.4 40.0 39.9 0.39", "O 144 (Zn4) 3.88 1.90 1.66 1.60 1.68 0.38", "O 143 (Zn3) 3.91 6.36 5.85 5.47 6.01 0.06", "O 82 (Zn4) 3.92 -1.66 -1.86 -1.85 -1.87 0.77"]}, "run_times": ["r²SCAN ground state, with core levels and field gradients, in VASP, 2 runs (150 to 151 atoms): 291 to 424 s each on 16 vCPUs (AMD EPYC, Intel Xeon).", "LAK ground state, with core levels and field gradients, in VASP (151 atoms): 396 s on 16 vCPUs (Intel Xeon).", "HSE06 ground state, with core levels and field gradients, in VASP (151 atoms): 3,425 s on 16 vCPUs (AMD EPYC)."]}